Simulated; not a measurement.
{"formula": "LuNbB4", "space_group": "P6/mmm", "property": "plasma frequency and Fermi velocity", "method": {"name": "r²SCAN", "program": "The DFT code and BoltzTraP2 26.3.1", "known_error": "In our tests on 28 metals, its plasma frequencies missed the measured ones by 13% in the median and were mostly too high, most of all in the magnets Fe and FeSn, at 1.7 and 2.6 times the measured."}, "notes": ["BoltzTraP2 interpolated the bands from 1610 irreducible k-points. The sums over the Fermi surface are at 300 K, without spin–orbit coupling. The plasma frequency is Drude's, unscreened. All electrons are taken to have one mean free path λ, which isn't calculated. Correlations that make electrons heavier are left out."], "values": {"plasma_frequency_eV": 4.53, "rms_fermi_velocity_1e5_m_per_s": 7.22, "resistivity_times_mean_free_path_1e-16_ohm_m2": 18.4, "lowest_plasma_frequency_eV": 3.55, "highest_plasma_frequency_eV": 4.95, "resistivity_times_mean_free_path_along_best_axis_1e-16_ohm_m2": 15.2, "resistivity_times_mean_free_path_along_worst_axis_1e-16_ohm_m2": 31.6}, "structure": {"cell": {"a": 3.127, "c": 7.068}, "sites": [["Lu", "1a", 0, 0, 0], ["Nb", "1b", 0, 0, 0.5], ["B", "4h", "1/3", "2/3", 0.263]], "relaxed_in": "r²SCAN", "starting_structure": "a calculated one, made by putting other elements into a structure from the Materials Project or the Crystallography Open Database and relaxing it with the learned potential PET-OMat"}, "ground_state": {"method": "r²SCAN", "program": "dft", "energy_above_hull_meV_per_atom": 0, "magnetic_order": "none"}, "notes_on_the_results": {"notes": ["The plasma frequency is 4.95 eV in the ab plane and 3.55 along c, with a root mean square of 4.53. On their own k-mesh, these sums have 0.15 states per eV and atom at the Fermi level.", "The resistivity times λ is 15.2 × 10⁻¹⁶ Ω m² in the ab plane and 31.6 along c, with a harmonic mean of 18.4."]}, "run_times": {"this_property": ["r²SCAN single point with band energies, 6 runs (6 atoms, 1,014 k-points): from 11 s (bands at 320 k-points) to 18 s (bands at 595 k-points) on 4 vCPUs (Intel Xeon), summing to 79 s.", "r²SCAN single point with band energies (6 atoms, 1,014 k-points, bands at 1,610 k-points): 7 s on 16 vCPUs (Intel Xeon).", "BoltzTraP2, band interpolation and Boltzmann transport, 4 runs (6 atoms, 2 bands): from 7 s (108 irreducible k-points) to 25 s (1,610 irreducible k-points) on 4 vCPUs (AMD EPYC), summing to 50 s.", "Together these used 10 vCPU-minutes."]}}